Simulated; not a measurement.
{"formula": "PbTe", "space_group": "Fm-3m", "property": "refractive index and optical absorption", "method": {"name": "r²SCAN+rVV10 by independent particles, moved to HSE06's gap, without excitons, local fields, phonons or spin–orbit coupling", "program": "dft", "known_error": "In our test on PbTe, whose gap spin–orbit coupling nearly closes, this method falsely made it a solar cell of 28% efficiency."}, "notes": ["If p, d or f levels of Pb and Te form a band edge, spin–orbit coupling mixes them, which can brighten a weak or forbidden transition, though not one that parity forbids.", "The onsets share the error of HSE06's gap. In our tests on 56 compounds of Tl, Pb or Bi, HSE06 without spin–orbit coupling missed the measured gap by 0.5 eV on average, and was usually too wide.", "The remaining notes are on the crystal's structure and ground state.", "The ground state's two gaps alone don't show whether spin–orbit coupling has inverted the bands.", "Without spin–orbit coupling, the gap in r²SCAN+rVV10 of a compound of Pb, Bi or Po can be far wider than the real one, as it is in PbTe and Bi₂Te₃.", "With spin–orbit coupling a gap in r²SCAN+rVV10 is usually too narrow, unless the bands are inverted, so it needn't be nearer the real one than the gap without."], "caution": "Some of these results are doubtful; see the notes after them.", "structure": {"cell": {"a": 6.492}, "sites": [["Pb", "4a", 0, 0, 0], ["Te", "4b", 0.5, 0.5, 0.5]], "relaxed_in": "r²SCAN+rVV10", "starting_structure": "a measured one from the Crystallography Open Database"}, "values": {"refractive_index_at_long_wavelengths": 4.7, "electronic_permittivity": 22.1, "refractive_index_at_589_nm": 8.18, "abbe_number": null, "onset_of_direct_absorption_at_1_per_μm_eV": 1.37, "onset_above_band_gap_eV": 0.22, "onset_of_direct_absorption_at_10_per_μm_eV": 1.67, "direct_absorption_at_589_nm_per_μm": 70, "efficiency_of_an_ideal_solar_cell_0.5_μm_thick_by_direct_absorption_percent": 27.7}, "measured": ["The measured electronic permittivity is 33, from the infrared refractive index (quoted by Egerton, thesis, 1968).", "Measured: electronic permittivity 32.8.", "Measured: electronic permittivity 32.8 (low temperature).", "Measured: electronic permittivity 33 (approximate value).", "Measured: refractive index 5.5 (at 10600 nm, 298 K).", "Measured: refractive index 5.7 (infrared).", "Measured: refractive index 5.5 (infrared)."], "ground_state": {"method": "r²SCAN+rVV10", "program": "dft", "energy_above_hull_meV_per_atom": 0, "magnetic_order": "none"}, "notes_on_the_results": {"notes": ["Spin–orbit coupling takes much of HSE06's gap, so this spectrum, which lacks it, may be far from the real one.", "Every transition is moved up by 0.13 eV, which makes the least direct gap 1.15 eV, as in HSE06. That is also its band gap.", "The transition across r²SCAN+rVV10's least direct gap, at L, is weak: its Kane energy 2|p|²/m is 0.62 eV, as a mean over polarisations. The first transition at that point whose mean Kane energy is 1 eV or more lies 0.42 eV higher.", "Up to 8 eV, the mean ε₂, smoothed, has peaks of 76 at 2.3 eV, 4.8 at 6.6 eV and 5.3 at 7.2 eV.", "Light of 589 nm lies above the direct gap, so the index there is the real part of a complex one, which we haven't tested and which can change fast with the wavelength. The index doesn't rise from 656 nm to 486, where it is 7.58 and 4.34, so it has no Abbe number.", "Sunlight (AM1.5G) offers 42.5 mA/cm² above the band gap of 1.15 eV, of which a film 500 nm thick on a mirror, with no reflection at its front, absorbs 35.3. With only the radiative loss of a perfect absorber with that gap, a film's efficiency would be 27.7%.", "Spin–orbit coupling, which is left out, narrows the least direct gap by 0.96 eV, and may move the onsets by as much. A solar cell's efficiency could be far from this one.", "Spin–orbit coupling may invert these bands, which would make this spectrum's edge false."]}, "run_times": {"this_property": ["HSE06 single point with band energies (2 atoms, 6×6×6 k-mesh, bands at 1 k-point): 7 s on 16 vCPUs (Intel Xeon).", "r²SCAN+rVV10 single point with independent-particle optics, 2 runs (2 atoms, 6×6×6 k-mesh): 4 s (1 k-point for the optics, 5 empty bands) and 12 s (13 empty bands) on 4 vCPUs (Intel Xeon).", "Together these used 2.9 vCPU-minutes."]}}